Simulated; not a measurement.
{"formula": "CrO2", "space_group": "P4_2/mnm", "property": "sound speeds, the Debye temperature, and rough estimates of the thermal conductivity", "method": {"name": "Christoffel's equation for sound, starting from the crystal as relaxed in r²SCAN+D4", "program": "dft", "run_in": "r²SCAN+D4", "by_quantity": ["Debye temperature, longitudinal speed of sound, transverse speed of sound: r²SCAN+D4, from the elastic constants"], "in_general": "The elastic constants, from strained cells in the ground state's own method, give the speeds and the Debye temperature. Cahill's model gives the conductivity of a glass, and Slack's formula a rough one for the crystal, with no scattering calculated and the anharmonicity guessed from Poisson's ratio. In our test on 51 measured crystals, with r²SCAN's elastic constants, Slack's was typically off by a factor of 2.6, either way. The ground state's own program gives the stresses. Our own scripts fit the elastic constants to them, and apply the published formulas.", "caveats": ["The ground state's runs didn't search the filling of the open d or f shell, so a state of lower energy, perhaps with a gap, may have been missed."]}, "values": {"longitudinal_sound_speed_of_a_polycrystal_in_km/s": 9.25, "shear_sound_speed_of_a_polycrystal_in_km/s": 5.0, "Debye_mean_of_the_sound_speeds_in_km/s": 5.47, "highest_sound_speed_in_any_direction_in_km/s": 10.35, "lowest_sound_speed_in_any_direction_in_km/s": 2.91, "acoustic_impedance_of_a_polycrystal_in_MRayl": 46.1, "Debye_temperature_from_the_elastic_constants_in_K": 773, "least_lattice_thermal_conductivity_at_300_K_by_Cahill's_model_in_W/(m_K)": 1.62, "lattice_thermal_conductivity_at_300_K_by_Slack's_formula_in_W/(m_K)": null}, "structure": {"cell": {"a": 4.39, "c": 2.907}, "sites": [["Cr", "2a", 0, 0, 0], ["O", "4f", 0.3026, 0.3026, 0]], "relaxed_in": "r²SCAN+D4", "starting_structure": "a measured one from the Crystallography Open Database"}, "notes_on_the_results": {"notes": ["Sound, from the elastic constants by the DFT code's r²SCAN+D4: in a polycrystal 9.25 km/s lengthwise and 5.00 in shear, from a bulk modulus of 260 GPa, a shear modulus of 125 GPa and a density of 4.98 g/cm³. Its acoustic impedance is 46.1 MRayl.", "The three waves' speeds in km/s are 8.08, 7.09 and 5.40 along a; 10.17, 5.40 and 5.40 along c. Over all directions they range from 2.91 to 10.35.", "Debye temperature: 773 K, from a mean speed of 5.47 km/s, which is over the single crystal's directions and weights the slowest waves most.", "Cahill's model gives 1.62 W/(m K) at 300 K for the conductivity that its lattice would have as a glass, which is roughly the least that it could have.", "In r²SCAN+D4 it is a metal, whose electrons carry and scatter heat, so Slack's estimate is left out.", "A scan of these strained cells with the program dftd4 found no sharp step in D4."]}, "run_times": {"this_calculation": ["r²SCAN+D4 relaxation in a fixed cell for the elastic constants, 5 runs (6 atoms, 5,888 k-points, spin-polarised): from 60 s to 4.3 min (both of those: 3 steps) on 16 vCPUs, summing to 10 min.", "dftd4, D4 dispersion coefficients under strain (6 atoms): 1 s on 4 vCPUs (AMD EPYC).", "Together these used 2.8 vCPU-hours."]}}